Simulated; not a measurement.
{"material": "amorphous Zr₀.₈Ta₀.₂O₂.₁ on 4H-SiC", "family": "amorphous insulators on GaN and silicon carbide", "design": {"channel": "4H-SiC", "host": "Zr", "guest": "Ta", "share": 0.2, "nitrogen": 0}, "what": "one cell of amorphous Zr₀.₈Ta₀.₂O₂.₁", "formula": "Ta6Zr24O63", "method": "Quenched from the melt with the learned potential PET-MAD, which also gave the vibrations, and relaxed with its cell in r²SCAN (our DFT code). The gap with vibrations is from one snapshot, so its difference from the gap at rest is noisy. A gap is at Γ. It passes over one filled level for every 20 anions, and up to as many empty ones that are spread over fewer than ten atoms. The optical permittivity is from r²SCAN in VASP.", "check_against_measurements": {"summary": "Barriers for holes were compared with 18 photoemission values from three groups, mostly of simple oxides on GaN. A change of insulator within one group's values was 0.63 eV off, against 1.03 eV for predicting no change, but among the metal oxides alone it was hardly better than predicting no change. Barriers for electrons failed the same check (1.6 eV off, no better than no change), and oxynitrides, the interface's own dipole and the other properties are unchecked.", "properties": {"barrier for holes": {"bar": "missed, with an error in a change of 0.63 eV, where 0.5 was allowed and predicting no change gives 1.03", "least_change_taken_as_resolved": "0.65 eV"}}, "failed": {"barrier for electrons": "an error in a change of 1.63 eV, against a bar of 0.50 and 1.60 for predicting no change"}}, "known_limit": "Against 12 measured cases on GaN and SiC, ten of this method's conduction edges were within about 0.8 eV, as often high as low. MgO's was about 3 eV too low, and that of an oxide of Al and Ti 1.5 eV too high. So a change in the barrier for electrons between insulators was no better than predicting none.", "caveats": ["By our own rule, a cell is partly crystallised if its cations' strongest Bragg peak is over half a perfect crystal's. Glassy ones have 0.15 to 0.4 of it, and some lie between.", "The hybrid's gaps of these glasses can miss those of real films by about 2 eV either way. Silica's is 9.9 eV against a measured 8.9 (Afanas'ev and Stesmans, 2000), and MgO's barriers on GaN are 2.3 eV for holes and 0.1 for electrons, against a measured 1.2 and 2.8 (Supardan and colleagues, 2019)."], "quench_ps": 13.8, "partly_crystallised": false, "density_g_cm3": 5.715, "optical_permittivity_zz": 4.388, "gap_ev": {"r2scan": 4.125, "hse06": 5.199, "dielectric_dependent_pbe0": 5.76, "dielectric_dependent_pbe0_with_vibrations": 5.445}, "cations": {"Ta": {"anions_around": 6.0, "median_bond_angstrom": 1.986}, "Zr": {"anions_around": 6.583, "median_bond_angstrom": 2.125}}, "largest_force_left_ev_angstrom": 0.042, "structure_from_learned_potential": {"lattice_angstrom": [[10.846, 0.0, 0.0], [0.0, 10.846, 0.0], [0.0, 0.0, 10.846]], "sites_fractional": [["O", 0.7133, 0.8191, 0.7803], ["Ta", 0.7731, 0.6642, 0.7072], ["O", 0.7311, 0.0802, 0.6902], ["Zr", 0.5017, 0.2664, 0.4194], ["O", 0.928, 0.1887, 0.2015], ["O", 0.3252, 0.5756, 0.2383], ["O", 0.0597, 0.3872, 0.4549], ["Zr", 0.5346, 0.3299, 0.7324], ["Zr", 0.2837, 0.8982, 0.9533], ["Zr", 0.0827, 0.6451, 0.9968], ["O", 0.0961, 0.5812, 0.6852], ["O", 0.1023, 0.17, 0.7694], ["O", 0.1746, 0.9766, 0.0831], ["Ta", 0.4653, 0.6281, 0.5579], ["O", 0.6312, 0.1238, 0.4486], ["O", 0.6723, 0.9997, 0.9465], ["O", 0.1323, 0.8726, 0.5759], ["Zr", 0.8415, 0.7914, 0.4141], ["O", 0.4163, 0.102, 0.3511], ["Zr", 0.5816, 0.9743, 0.7555], ["O", 0.2611, 0.2282, 0.0944], ["O", 0.5783, 0.2925, 0.9102], ["O", 0.888, 0.0825, 0.9239], ["O", 0.8283, 0.461, 0.2609], ["O", 0.1423, 0.1723, 0.3408], ["Zr", 0.9892, 0.4235, 0.6444], ["O", 0.7062, 0.9013, 0.4263], ["O", 0.515, 0.4901, 0.4679], ["Zr", 0.836, 0.8787, 0.9296], ["O", 0.1978, 0.9355, 0.3104], ["Zr", 0.7204, 0.4657, 0.4296], ["Zr", 0.5601, 0.8971, 0.0548], ["Zr", 0.2751, 0.0827, 0.2135], ["O", 0.6597, 0.1576, 0.1442], ["O", 0.4402, 0.7441, 0.4208], ["O", 0.9316, 0.0831, 0.5418], ["O", 0.919, 0.5691, 0.0492], ["Zr", 0.0387, 0.8681, 0.1842], ["O", 0.8063, 0.3002, 0.0144], ["Ta", 0.7781, 0.1768, 0.5414], ["O", 0.4718, 0.1414, 0.7631], ["O", 0.9571, 0.9155, 0.7711], ["Ta", 0.4301, 0.711, 0.2387], ["O", 0.3946, 0.2748, 0.5791], ["O", 0.5236, 0.8819, 0.2433], ["Zr", 0.0603, 0.7694, 0.7025], ["O", 0.9068, 0.6747, 0.8243], ["O", 0.1781, 0.7733, 0.8599], ["O", 0.3352, 0.3399, 0.3321], ["Zr", 0.8369, 0.4603, 0.9228], ["O", 0.7314, 0.6417, 0.3702], ["O", 0.8619, 0.9616, 0.1239], ["O", 0.5694, 0.6334, 0.2016], ["O", 0.1012, 0.421, 0.1841], ["Zr", 0.9713, 0.345, 0.2869], ["O", 0.4196, 0.0442, 0.0756], ["Zr", 0.7672, 0.6313, 0.1697], ["O", 0.3878, 0.7879, 0.0799], ["O", 0.8707, 0.271, 0.6735], ["O", 0.8931, 0.747, 0.5896], ["O", 0.2281, 0.5271, 0.9444], ["Zr", 0.4138, 0.2012, 0.9697], ["O", 0.8366, 0.5185, 0.5779], ["O", 0.3162, 0.6516, 0.6422], ["O", 0.9073, 0.7333, 0.243], ["O", 0.3347, 0.3181, 0.8298], ["Ta", 0.8189, 0.1266, 0.085], ["O", 0.454, 0.4937, 0.7147], ["O", 0.9871, 0.42, 0.828], ["Zr", 0.9382, 0.1002, 0.7504], ["O", 0.1456, 0.7188, 0.1441], ["Zr", 0.2802, 0.4157, 0.1569], ["Zr", 0.2633, 0.5057, 0.7611], ["O", 0.4655, 0.8895, 0.883], ["O", 0.6439, 0.3183, 0.5736], ["Zr", 0.2184, 0.2906, 0.4675], ["O", 0.9878, 0.8124, 0.0068], ["O", 0.2193, 0.1212, 0.5645], ["O", 0.5014, 0.931, 0.5995], ["O", 0.6898, 0.5083, 0.0443], ["O", 0.9655, 0.9228, 0.3577], ["Zr", 0.0999, 0.0045, 0.4549], ["O", 0.8328, 0.2995, 0.4275], ["O", 0.2841, 0.0685, 0.8633], ["O", 0.6116, 0.3575, 0.3007], ["Zr", 0.5338, 0.9543, 0.4203], ["Zr", 0.6335, 0.3477, 0.1088], ["Ta", 0.27, 0.1822, 0.7255], ["O", 0.7102, 0.7771, 0.0478], ["O", 0.7163, 0.5176, 0.7878], ["O", 0.1878, 0.3581, 0.654], ["O", 0.6185, 0.6794, 0.6126], ["O", 0.4493, 0.3552, 0.0868]]}, "structure_after_r2scan": {"lattice_angstrom": [[10.46, 0.062, -0.158], [0.062, 11.006, 0.181], [-0.158, 0.181, 10.816]], "sites_fractional": [["O", 0.7249, 0.8434, 0.7723], ["Ta", 0.7701, 0.6812, 0.7075], ["O", 0.7122, 0.093, 0.6949], ["Zr", 0.4911, 0.2541, 0.4283], ["O", 0.8622, 0.1887, 0.2147], ["O", 0.3674, 0.5466, 0.2234], ["O", 0.0537, 0.4161, 0.4521], ["Zr", 0.53, 0.3384, 0.7311], ["Zr", 0.2871, 0.8849, 0.9231], ["Zr", 0.1027, 0.636, 0.0349], ["O", 0.0854, 0.5802, 0.6806], ["O", 0.1365, 0.1816, 0.8354], ["O", 0.1877, 0.9594, 0.0634], ["Ta", 0.4499, 0.6385, 0.5636], ["O", 0.6366, 0.1142, 0.4435], ["O", 0.6846, 0.9947, 0.9676], ["O", 0.136, 0.8743, 0.5649], ["Zr", 0.8406, 0.7891, 0.4055], ["O", 0.4079, 0.1024, 0.3539], ["Zr", 0.5747, 0.9726, 0.7529], ["O", 0.3022, 0.2118, 0.1042], ["O", 0.6111, 0.3118, 0.891], ["O", 0.8891, 0.0948, 0.9033], ["O", 0.8088, 0.4513, 0.2547], ["O", 0.0929, 0.1944, 0.3678], ["Zr", 0.9782, 0.4298, 0.6383], ["O", 0.6881, 0.8862, 0.3751], ["O", 0.5161, 0.5048, 0.4817], ["Zr", 0.8595, 0.8816, 0.9234], ["O", 0.1882, 0.9613, 0.3023], ["Zr", 0.7108, 0.4656, 0.4352], ["Zr", 0.5612, 0.8602, 0.0525], ["Zr", 0.3146, 0.0429, 0.1846], ["O", 0.6279, 0.171, 0.1048], ["O", 0.4128, 0.7387, 0.411], ["O", 0.9183, 0.0624, 0.5503], ["O", 0.9269, 0.5669, 0.0527], ["Zr", 0.0478, 0.8742, 0.1892], ["O", 0.8211, 0.3042, 0.0204], ["Ta", 0.7749, 0.1713, 0.5515], ["O", 0.4747, 0.1407, 0.7917], ["O", 0.9962, 0.92, 0.7819], ["Ta", 0.3901, 0.7093, 0.2286], ["O", 0.3838, 0.2546, 0.5892], ["O", 0.4513, 0.905, 0.2334], ["Zr", 0.0756, 0.7653, 0.6971], ["O", 0.9076, 0.6954, 0.8235], ["O", 0.1864, 0.7333, 0.8661], ["O", 0.3256, 0.3351, 0.3464], ["Zr", 0.8302, 0.4667, 0.9245], ["O", 0.7348, 0.6363, 0.3641], ["O", 0.8939, 0.9761, 0.107], ["O", 0.5687, 0.7054, 0.1872], ["O", 0.1015, 0.4048, 0.1866], ["Zr", 0.9636, 0.3267, 0.2889], ["O", 0.4264, 0.0239, 0.0262], ["Zr", 0.7677, 0.635, 0.168], ["O", 0.3786, 0.7717, 0.0568], ["O", 0.8975, 0.2579, 0.6747], ["O", 0.8934, 0.7536, 0.5856], ["O", 0.2294, 0.5056, 0.9709], ["Zr", 0.4678, 0.2083, 0.9819], ["O", 0.8169, 0.5292, 0.5879], ["O", 0.2987, 0.6673, 0.6517], ["O", 0.9201, 0.7324, 0.2442], ["O", 0.3509, 0.3152, 0.8383], ["Ta", 0.8027, 0.1244, 0.0574], ["O", 0.4385, 0.5004, 0.7112], ["O", 0.9742, 0.4292, 0.8242], ["Zr", 0.9891, 0.1059, 0.7505], ["O", 0.1841, 0.7179, 0.1868], ["Zr", 0.2883, 0.393, 0.1506], ["Zr", 0.2523, 0.5086, 0.7746], ["O", 0.4845, 0.8568, 0.8751], ["O", 0.6357, 0.3114, 0.5741], ["Zr", 0.1988, 0.3012, 0.4809], ["O", 0.0092, 0.7976, 0.0185], ["O", 0.164, 0.1376, 0.5961], ["O", 0.4919, 0.9437, 0.5925], ["O", 0.6827, 0.515, 0.0517], ["O", 0.9575, 0.9266, 0.3531], ["Zr", 0.0879, 0.0142, 0.4549], ["O", 0.8346, 0.3095, 0.4458], ["O", 0.2839, 0.0024, 0.7778], ["O", 0.5991, 0.3533, 0.3178], ["Zr", 0.5219, 0.9519, 0.4129], ["Zr", 0.6628, 0.3559, 0.141], ["Ta", 0.282, 0.1734, 0.7381], ["O", 0.7368, 0.7729, 0.0328], ["O", 0.7061, 0.5442, 0.794], ["O", 0.1829, 0.3679, 0.6643], ["O", 0.5995, 0.7088, 0.6178], ["O", 0.4746, 0.3641, 0.0861]]}, "run_times": ["r²SCAN and HSE06 on the channel's crystal in our DFT code (8 atoms): 8 s on 16 vCPUs (Intel Xeon).", "melt, quench and vibrations of the glass with PET-MAD, 6 runs (93 atoms): 1,764 to 1,951 s each on 4 vCPUs (AMD EPYC).", "r²SCAN relaxation of the glass in our DFT code, 6 runs (93 atoms): 109 to 373 s each on 16 vCPUs (AMD EPYC, Intel Xeon).", "levels of the glass in our DFT code, once with HSE06 and twice with dielectric-dependent PBE0, 6 runs (93 atoms): 173 to 375 s each on 16 vCPUs (AMD EPYC).", "melt and quench of the insulator on the channel with PET-MAD, 10 runs (273 atoms): 661 to 1,506 s each on 16 vCPUs (AMD EPYC, Intel Xeon).", "r²SCAN relaxation of the stack in our DFT code, 10 runs (369 atoms): 159 to 1,036 s each on 16 vCPUs (AMD EPYC, Intel Xeon)."]}